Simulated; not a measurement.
{"formula": "Sr2Mg3H10", "space_group": "C2/m", "property": "relaxed structure and formation energy", "method": {"name": "r²SCAN", "program": "dft", "known_error": "On compounds other than oxides and halides in our tests, it missed measured formation enthalpies by 0.06 eV per atom and volumes by 1.6% on average. Its competing phases and elements may have used any of our builds. Put on one zero, their energies agreed within 0.13 meV per atom in nine of ten, but about one magnetic run in fifty ended in another state."}, "notes": ["The hull is built from a list of measured and predicted phases of these elements, in the same method. Most of those were relaxed by a learned potential and then loosely by DFT, which in a few left the potential's cell as it was.", "The formation energy leaves out zero-point energy, which matters with so much hydrogen.", "A label such as Sr1 counts that element's sites, in the structure's order.", "The formation energy is relative to fcc Sr (ferromagnetic in r²SCAN, unlike the real metal; the moments lower that metal by about 8 meV per Sr atom), hcp Mg and H₂ molecules.", "Our list of phases has no other structure of this formula, so none was compared.", "The gap in r²SCAN is typically 20 to 30% too narrow, by our tests."], "caution": "Some of these results are doubtful; see the notes after them.", "values": {"formation_energy_eV_per_atom": -0.441, "energy_above_hull_meV_per_atom": 1, "cohesive_energy_eV_per_atom": 2.58, "band_gap_eV": 3.44, "gap_is_direct": false, "least_direct_gap_eV": 3.74, "density_g_per_cm3": 2.5, "volume_Å3_per_atom": 11.46, "magnetic_order": "none", "dimensions_of_bonding": 3, "is_polar": false, "nearest_neighbours_Å": {"Mg–H": 1.88, "Sr–H": 2.46}, "neighbours": {"Sr1 and Sr2": "12 H at 2.46 to 2.94 Å", "Mg1 and Mg2": "6 H at 1.89 to 1.98 Å [MgH₆ octahedron, angles 80 to 109°]", "Mg3": "6 H at 1.88 to 2.05 Å [MgH₆ octahedron, angles 78 to 102°]", "H1": "2 Mg at 1.98 Å (180° apart) and 4 Sr (2 at 2.88 and 2 at 2.94 Å)", "H2": "2 Mg at 1.99 Å (98° apart) and 2 Sr at 2.60 Å", "H3": "2 Mg at 1.91 Å (92° apart) and 1 Sr at 2.63 Å", "H4": "1 Mg at 1.89 Å and 4 Sr (1 at 2.58, 1 at 2.77 and 2 at 2.87 Å)", "H5": "2 Mg at 1.91 and 2.05 Å (171° apart) and 3 Sr (1 at 2.72 and 2 at 2.86 Å)", "H6": "3 Mg (1 at 1.88 and 2 at 1.91 Å)", "H7": "2 Mg at 1.89 and 1.92 Å (123° apart) and 2 Sr at 2.61 and 2.64 Å", "H8": "1 Mg at 1.90 Å and 3 Sr (1 at 2.46, 1 at 2.55 and 1 at 2.59 Å)"}, "shortest_distances_of_other_pairs_Å": {"Mg–Mg": 2.76, "Sr–Mg": 3.38, "Sr–Sr": 3.83}, "lowest_mixture_of_other_formulas": [{"formula": "SrMgH4", "space_group": "Cmc2_1", "share_of_atoms": 0.8, "formation_energy_eV_per_atom": -0.487, "structure_is_from": "the Materials Project"}, {"formula": "MgH2", "space_group": "P4_2/mnm", "share_of_atoms": 0.2, "formation_energy_eV_per_atom": -0.265, "structure_is_from": "the Materials Project"}], "energy_above_that_mixture_meV_per_atom": 1}, "structure": {"cell": {"a": 17.508, "b": 5.68, "c": 7.419, "beta": 111.31}, "sites": [["Sr", "4i", 0.1161, 0, 0.7211], ["Sr", "4i", 0.2196, 0, 0.3145], ["Mg", "4g", 0, 0.2428, 0], ["Mg", "4i", 0.3251, 0, 0.9805], ["Mg", "4i", 0.4247, 0, 0.5515], ["H", "4e", 0.25, 0.25, 0], ["H", "4h", 0, 0.2695, 0.5], ["H", "4i", 0.0157, 0, 0.1886], ["H", "4i", 0.262, 0, 0.7124], ["H", "4i", 0.3645, 0, 0.2574], ["H", "4i", 0.4791, 0, 0.8224], ["H", "8j", 0.1134, 0.2291, 0.0277], ["H", "8j", 0.1534, 0.2561, 0.4825]], "relaxed_in": "r²SCAN", "before_relaxation": {"source": "a calculated one from the Materials Project", "space_group": "C2/m", "cell": {"a": 17.532, "b": 5.701, "c": 7.485, "beta": 111.21}, "sites": [["Sr", "4i", 0.1167, 0, 0.7207], ["Sr", "4i", 0.219, 0, 0.3112], ["Mg", "4g", 0, 0.2423, 0], ["Mg", "4i", 0.326, 0, 0.9819], ["Mg", "4i", 0.4246, 0, 0.5536], ["H", "4e", 0.25, 0.25, 0], ["H", "4h", 0, 0.269, 0.5], ["H", "4i", 0.0164, 0, 0.1891], ["H", "4i", 0.2629, 0, 0.7146], ["H", "4i", 0.3643, 0, 0.2581], ["H", "4i", 0.4783, 0, 0.8228], ["H", "8j", 0.1131, 0.2273, 0.0258], ["H", "8j", 0.1542, 0.2546, 0.4841]]}}, "notes_on_the_results": {"notes": ["A learned potential took the relaxation's first steps, and DFT finished it. Its relaxation looked for no distortion of lower symmetry, except any that an order of spins or orbitals brings. A separate calculation of its harmonic phonons, in the same method, gave an imaginary mode. That may mean that the crystal would distort at 0 K. These values are for the structure as given.", "Through its 12 H, Sr1 shares faces with 4 Sr and 5 Mg, edges with 1 Sr and 2 Mg, and corners with 4 Sr and 2 Mg. Through its 12 H, Sr2 shares faces with 6 Sr and 4 Mg, and corners with 4 Sr and 5 Mg. Through its 6 H, Mg1 shares edges with 2 Sr and 2 Mg, and corners with 2 Sr and 4 Mg (Mg–H–Mg 123 to 129°). Through its 6 H, Mg2 shares faces with 6 Sr, and corners with 1 Sr and 5 Mg (Mg–H–Mg 123 to 180°). Through its 6 H, Mg3 shares faces with 3 Sr, an edge with 1 Mg, and corners with 4 Sr and 3 Mg (Mg–H–Mg 129 to 171°).", "The relaxed crystal is itself among the listed phases, one from the Materials Project, and the Materials Project or the COD lists a sample in its space group.", "No moments survive from a start with parallel spins.", "The band gap is indirect, from a point near k = (1, 0.3, 0) to the zone-boundary point k = (0, 0, 0.5). The least direct gap lies at a point near k = (1, 0.4, 0). Here k is in the reciprocal axes of the conventional cell."]}, "run_times": {"relaxation_and_ground_state": ["r²SCAN single point, 2 runs (30 atoms): 6 s (36 k-points, spin-polarised) and 8 s (120 k-points) on 16 vCPUs (AMD EPYC).", "r²SCAN relaxation (30 atoms, 36 k-points, 5 steps): 8 s on 16 vCPUs (AMD EPYC).", "r²SCAN single point with band energies, 3 runs (30 atoms, 36 k-points): from 7 s (bands at 28 k-points) to 9 s (bands at 67 k-points) on 16 vCPUs (AMD EPYC), summing to 23 s.", "Together these used 12 vCPU-minutes."]}}